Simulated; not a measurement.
{"material": "amorphous Hf₀.₇Ge₀.₃O₂ on 4H-SiC", "family": "amorphous insulators on GaN and silicon carbide", "design": {"channel": "4H-SiC", "host": "Hf", "guest": "Ge", "share": 0.3, "nitrogen": 0}, "what": "one cell of amorphous Hf₀.₇Ge₀.₃O₂", "formula": "Hf24Ge10O68", "method": "Quenched from the melt with the learned potential PET-MAD, which also gave the vibrations, and relaxed with its cell in r²SCAN (our DFT code). The gap with vibrations is from one snapshot, so its difference from the gap at rest is noisy. A gap is at Γ. It passes over one filled level for every 20 anions, and up to as many empty ones that are spread over fewer than ten atoms. The optical permittivity is from r²SCAN in VASP.", "check_against_measurements": {"summary": "Barriers for holes were compared with 18 photoemission values from three groups, mostly of simple oxides on GaN. A change of insulator within one group's values was 0.63 eV off, against 1.03 eV for predicting no change, but among the metal oxides alone it was hardly better than predicting no change. Barriers for electrons failed the same check (1.6 eV off, no better than no change), and oxynitrides, the interface's own dipole and the other properties are unchecked.", "properties": {"barrier for holes": {"bar": "missed, with an error in a change of 0.63 eV, where 0.5 was allowed and predicting no change gives 1.03", "least_change_taken_as_resolved": "0.65 eV"}}, "failed": {"barrier for electrons": "an error in a change of 1.63 eV, against a bar of 0.50 and 1.60 for predicting no change"}}, "known_limit": "Against 12 measured cases on GaN and SiC, ten of this method's conduction edges were within about 0.8 eV, as often high as low. MgO's was about 3 eV too low, and that of an oxide of Al and Ti 1.5 eV too high. So a change in the barrier for electrons between insulators was no better than predicting none.", "caveats": ["By our own rule, a cell is partly crystallised if its cations' strongest Bragg peak is over half a perfect crystal's. Glassy ones have 0.15 to 0.4 of it, and some lie between.", "The hybrid's gaps of these glasses can miss those of real films by about 2 eV either way. Silica's is 9.9 eV against a measured 8.9 (Afanas'ev and Stesmans, 2000), and MgO's barriers on GaN are 2.3 eV for holes and 0.1 for electrons, against a measured 1.2 and 2.8 (Supardan and colleagues, 2019)."], "quench_ps": 14.1, "partly_crystallised": false, "density_g_cm3": 7.064, "optical_permittivity_zz": 3.502, "gap_ev": {"r2scan": 3.861, "hse06": 4.941, "dielectric_dependent_pbe0": 6.038, "dielectric_dependent_pbe0_with_vibrations": 5.637}, "cations": {"Ge": {"anions_around": 4.2, "median_bond_angstrom": 1.768}, "Hf": {"anions_around": 6.083, "median_bond_angstrom": 2.097}}, "largest_force_left_ev_angstrom": 0.039, "structure_from_learned_potential": {"lattice_angstrom": [[11.26, 0.0, 0.0], [0.0, 11.26, 0.0], [0.0, 0.0, 11.26]], "sites_fractional": [["O", 0.4745, 0.1995, 0.9121], ["Ge", 0.9697, 0.2604, 0.2519], ["Hf", 0.3218, 0.0602, 0.5473], ["Hf", 0.8315, 0.1096, 0.4872], ["O", 0.983, 0.7486, 0.4508], ["O", 0.4397, 0.6462, 0.5172], ["O", 0.7892, 0.1427, 0.9314], ["Hf", 0.6393, 0.8682, 0.3207], ["Ge", 0.9834, 0.61, 0.0038], ["Hf", 0.1827, 0.8298, 0.0942], ["O", 0.3943, 0.8858, 0.6274], ["O", 0.3662, 0.3229, 0.6896], ["Hf", 0.7979, 0.2875, 0.0125], ["Hf", 0.2908, 0.9082, 0.7883], ["O", 0.8068, 0.4267, 0.6439], ["O", 0.2803, 0.9435, 0.413], ["O", 0.7616, 0.9584, 0.4257], ["O", 0.8743, 0.134, 0.6589], ["Hf", 0.0601, 0.6746, 0.2933], ["O", 0.7574, 0.4754, 0.4376], ["Hf", 0.784, 0.0311, 0.7884], ["Ge", 0.6843, 0.3695, 0.5465], ["O", 0.0932, 0.247, 0.7503], ["O", 0.5762, 0.7032, 0.0241], ["O", 0.2228, 0.7285, 0.5105], ["O", 0.4722, 0.1374, 0.5499], ["O", 0.2801, 0.685, 0.0211], ["O", 0.4153, 0.1305, 0.1166], ["O", 0.8628, 0.6485, 0.6204], ["Hf", 0.2823, 0.5597, 0.4242], ["O", 0.844, 0.5628, 0.0651], ["O", 0.7312, 0.5756, 0.8493], ["Hf", 0.3539, 0.0091, 0.2525], ["O", 0.5172, 0.9885, 0.3049], ["O", 0.9811, 0.984, 0.5169], ["O", 0.6584, 0.535, 0.229], ["O", 0.3815, 0.9455, 0.9338], ["Hf", 0.1217, 0.8763, 0.4645], ["O", 0.9827, 0.9886, 0.8025], ["O", 0.926, 0.3587, 0.9302], ["O", 0.6157, 0.5876, 0.6314], ["O", 0.122, 0.1724, 0.9703], ["Hf", 0.0545, 0.09, 0.6682], ["O", 0.7853, 0.8926, 0.672], ["O", 0.2825, 0.3696, 0.9637], ["O", 0.1921, 0.0152, 0.1432], ["Ge", 0.2536, 0.2901, 0.3117], ["O", 0.4268, 0.5438, 0.314], ["O", 0.002, 0.9338, 0.0519], ["Ge", 0.4681, 0.0609, 0.9853], ["O", 0.2942, 0.1489, 0.3524], ["O", 0.0998, 0.5111, 0.9892], ["Hf", 0.4238, 0.3215, 0.0525], ["O", 0.4351, 0.5124, 0.0554], ["O", 0.9411, 0.2038, 0.3878], ["O", 0.6329, 0.3721, 0.0121], ["O", 0.5951, 0.3389, 0.6833], ["O", 0.0283, 0.4019, 0.5683], ["O", 0.5425, 0.427, 0.4842], ["Hf", 0.5904, 0.5852, 0.3976], ["O", 0.601, 0.9905, 0.0182], ["O", 0.1794, 0.1721, 0.5615], ["O", 0.3115, 0.7185, 0.7597], ["O", 0.0406, 0.7055, 0.1149], ["O", 0.9657, 0.7116, 0.8865], ["Hf", 0.4924, 0.1871, 0.7167], ["Hf", 0.592, 0.5415, 0.9532], ["Hf", 0.9312, 0.5221, 0.4998], ["Hf", 0.2879, 0.5482, 0.9038], ["O", 0.6216, 0.0714, 0.7537], ["O", 0.1136, 0.3113, 0.2355], ["Ge", 0.0672, 0.0765, 0.072], ["Hf", 0.1904, 0.3558, 0.6269], ["O", 0.3447, 0.8435, 0.173], ["Ge", 0.7516, 0.5649, 0.6983], ["O", 0.0989, 0.5512, 0.4154], ["Ge", 0.8058, 0.5093, 0.2108], ["O", 0.1535, 0.8637, 0.9092], ["O", 0.1094, 0.8458, 0.2843], ["Ge", 0.9837, 0.8697, 0.9044], ["O", 0.7101, 0.2307, 0.4866], ["O", 0.9106, 0.5686, 0.3045], ["Hf", 0.1015, 0.3381, 0.9029], ["O", 0.4604, 0.5254, 0.8291], ["O", 0.2368, 0.6438, 0.2565], ["O", 0.6972, 0.7361, 0.441], ["O", 0.2563, 0.3771, 0.4379], ["O", 0.7453, 0.8506, 0.184], ["O", 0.3534, 0.3385, 0.2073], ["Hf", 0.6861, 0.8435, 0.0253], ["O", 0.9445, 0.156, 0.1378], ["O", 0.5324, 0.7316, 0.281], ["O", 0.177, 0.4603, 0.7861], ["Hf", 0.8317, 0.817, 0.5297], ["Hf", 0.4024, 0.6598, 0.1738], ["Ge", 0.3488, 0.7386, 0.6061], ["O", 0.8145, 0.8859, 0.912], ["O", 0.3371, 0.0761, 0.7348], ["O", 0.849, 0.3522, 0.1935], ["O", 0.2915, 0.5144, 0.6012], ["O", 0.1688, 0.9441, 0.642], ["Hf", 0.4628, 0.4723, 0.6472]]}, "structure_after_r2scan": {"lattice_angstrom": [[11.012, 0.159, 0.2], [0.159, 11.33, 0.043], [0.2, 0.043, 11.496]], "sites_fractional": [["O", 0.4733, 0.1972, 0.9108], ["Ge", 0.9604, 0.2534, 0.2554], ["Hf", 0.3333, 0.0623, 0.5415], ["Hf", 0.8262, 0.0877, 0.5007], ["O", 0.9731, 0.7765, 0.449], ["O", 0.4404, 0.6462, 0.5101], ["O", 0.7946, 0.1413, 0.9289], ["Hf", 0.6426, 0.8601, 0.3106], ["Ge", 0.9882, 0.6177, 0.0138], ["Hf", 0.1825, 0.8326, 0.0931], ["O", 0.4113, 0.8951, 0.6095], ["O", 0.3641, 0.3256, 0.6943], ["Hf", 0.8003, 0.2775, 0.0204], ["Hf", 0.2971, 0.9109, 0.7814], ["O", 0.8044, 0.4257, 0.6425], ["O", 0.2847, 0.9479, 0.4085], ["O", 0.765, 0.9432, 0.4136], ["O", 0.8761, 0.1412, 0.6654], ["Hf", 0.0559, 0.6853, 0.3013], ["O", 0.7561, 0.4638, 0.4372], ["Hf", 0.7876, 0.0363, 0.7881], ["Ge", 0.6825, 0.3634, 0.5506], ["O", 0.0905, 0.2557, 0.7515], ["O", 0.5723, 0.6956, 0.0244], ["O", 0.2249, 0.7392, 0.5097], ["O", 0.4821, 0.1424, 0.5515], ["O", 0.2776, 0.6837, 0.0263], ["O", 0.4167, 0.1253, 0.1118], ["O", 0.8569, 0.6437, 0.619], ["Hf", 0.2798, 0.5634, 0.4296], ["O", 0.844, 0.575, 0.0703], ["O", 0.7347, 0.5685, 0.8535], ["Hf", 0.3524, 0.0076, 0.2475], ["O", 0.5193, 0.9834, 0.2947], ["O", 0.0059, 0.022, 0.5097], ["O", 0.6592, 0.5303, 0.2286], ["O", 0.3848, 0.9462, 0.9249], ["Hf", 0.1232, 0.8889, 0.4623], ["O", 0.9884, 0.9883, 0.7968], ["O", 0.9218, 0.3597, 0.9381], ["O", 0.6063, 0.5949, 0.6516], ["O", 0.1211, 0.1687, 0.9622], ["Hf", 0.0592, 0.0995, 0.6664], ["O", 0.7943, 0.9299, 0.6371], ["O", 0.2803, 0.3608, 0.973], ["O", 0.1877, 0.0183, 0.1402], ["Ge", 0.2524, 0.2907, 0.3173], ["O", 0.4253, 0.5393, 0.3133], ["O", 0.9963, 0.9374, 0.0456], ["Ge", 0.4707, 0.057, 0.9784], ["O", 0.3015, 0.15, 0.3527], ["O", 0.099, 0.507, 0.0012], ["Hf", 0.4272, 0.3122, 0.0563], ["O", 0.4291, 0.5071, 0.0603], ["O", 0.91, 0.1842, 0.3754], ["O", 0.629, 0.3641, 0.0182], ["O", 0.5935, 0.3416, 0.6896], ["O", 0.0274, 0.3857, 0.5555], ["O", 0.5401, 0.4309, 0.4964], ["Hf", 0.5863, 0.5773, 0.3907], ["O", 0.6022, 0.9792, 0.0164], ["O", 0.1933, 0.182, 0.5669], ["O", 0.3257, 0.7328, 0.7432], ["O", 0.0403, 0.7104, 0.1235], ["O", 0.979, 0.7138, 0.8948], ["Hf", 0.4919, 0.1873, 0.7165], ["Hf", 0.5885, 0.5341, 0.956], ["Hf", 0.9263, 0.5081, 0.4994], ["Hf", 0.2837, 0.5362, 0.9249], ["O", 0.617, 0.066, 0.7648], ["O", 0.1066, 0.3049, 0.2504], ["Ge", 0.0636, 0.0768, 0.0653], ["Hf", 0.1917, 0.3578, 0.6302], ["O", 0.3442, 0.8427, 0.1697], ["Ge", 0.7467, 0.5597, 0.7039], ["O", 0.0905, 0.5713, 0.4334], ["Ge", 0.8121, 0.5114, 0.2102], ["O", 0.1603, 0.8679, 0.9079], ["O", 0.1112, 0.8513, 0.2843], ["Ge", 0.99, 0.8728, 0.9005], ["O", 0.7096, 0.2206, 0.5057], ["O", 0.9125, 0.5676, 0.3068], ["Hf", 0.1006, 0.337, 0.9033], ["O", 0.4561, 0.5198, 0.8387], ["O", 0.2332, 0.6432, 0.2636], ["O", 0.6861, 0.7259, 0.4351], ["O", 0.2545, 0.3828, 0.4363], ["O", 0.7471, 0.8356, 0.1707], ["O", 0.3514, 0.3353, 0.2079], ["Hf", 0.6883, 0.8306, 0.0171], ["O", 0.9389, 0.1626, 0.131], ["O", 0.5291, 0.7287, 0.2773], ["O", 0.1809, 0.4616, 0.7959], ["Hf", 0.8127, 0.8024, 0.5273], ["Hf", 0.4019, 0.6576, 0.1755], ["Ge", 0.3573, 0.7531, 0.5927], ["O", 0.8148, 0.881, 0.8964], ["O", 0.3402, 0.0777, 0.729], ["O", 0.8507, 0.3566, 0.1928], ["O", 0.2864, 0.5155, 0.6011], ["O", 0.1769, 0.9497, 0.6375], ["Hf", 0.4578, 0.4782, 0.6575]]}, "run_times": ["r²SCAN and HSE06 on the channel's crystal in our DFT code (8 atoms): 8 s on 16 vCPUs (Intel Xeon).", "melt, quench and vibrations of the glass with PET-MAD, 6 runs (102 atoms): 838 to 933 s each on 4 vCPUs (Intel Xeon).", "r²SCAN relaxation of the glass in our DFT code, 6 runs (102 atoms): 213 to 309 s each on 16 vCPUs (AMD EPYC).", "levels of the glass in our DFT code, once with HSE06 and twice with dielectric-dependent PBE0, 6 runs (102 atoms): 456 to 827 s each on 16 vCPUs (AMD EPYC, Intel Xeon).", "melt and quench of the insulator on the channel with PET-MAD, 10 runs (279 atoms): 1,202 to 2,588 s each on 16 vCPUs (AMD EPYC, Intel Xeon).", "r²SCAN relaxation of the stack in our DFT code, 10 runs (375 atoms): 225 to 1,147 s each on 16 vCPUs (Intel Xeon)."]}